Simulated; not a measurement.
{"formula": "YPdB4", "space_group": "I4/mmm", "property": "optical response and colour of a metal", "method": {"name": "r²SCAN", "program": "dft", "known_error": "In our tests on 21 metals, its reflectance near 633 nm missed the measured one by 4 percentage points in the median, but by 19 to 28 in copper, TiN and AuAl₂, and in an earlier test by 38 in VN."}, "notes": ["The spectrum is that of independent particles, without local fields or spin–orbit coupling. The free electrons' damping isn't calculated, but taken as 0.1 eV. The transitions between bands are smeared by 0.1 eV, and their lifetimes, which would smooth peaks and dips, are left out.", "A reflectance is a flat surface's at normal incidence, and the colour is that of its mirror reflection in daylight. They and ε are means over polarisations. The film is free-standing and has that mean ε, and the sunlight is AM1.5G. The sphere is far smaller than the wavelength, and a value for a range is a mean over photon energy. The dip is the lowest clear local minimum from 390 to 750 nm, and its place is only rough.", "The lowest plasmon is taken as the first energy at which ε₁ rises through zero with an ε₂ under 2, or under 5 if that zero is sharp. The strongest peak of energy loss can lie far higher. Over 8 eV ε₁ often grazes zero, so the plasmon can be many eV wide, and another zero could have counted. Its energy hasn't been tested against measurement."], "structure": {"cell": {"a": 7.842, "c": 8.589}, "sites": [["Y", "4d", 0, 0.5, 0.25], ["Y", "4e", 0, 0, 0.2981], ["Pd", "8i", 0.2387, 0, 0], ["B", "16l", 0.2357, 0.3928, 0], ["B", "16m", 0.2419, 0.2419, 0.1536]], "relaxed_in": "r²SCAN", "starting_structure": "a guess, made by putting other elements into another crystal's structure, and relaxing or resizing it with learned potentials"}, "values": {"unscreened_plasma_energy_of_free_electrons_eV": 2.76, "polarisation_of_plasmon_and_onset": "none, as they are those of the mean ε", "lowest_plasmon_eV": 18.26, "interband_onset_eV": null, "reflectance_percent": {"450 nm": 37, "550 nm": 46, "633 nm": 52, "650 nm": 52}, "permittivity_at_633_nm": {"ε1": -1.3, "ε2": 16}, "dip_in_reflectance": {"wavelength_nm": 440, "reflectance_percent": 36}, "interband_ε2": {"0.5 eV": 57, "0.75 eV": 40, "1 eV": 26, "1.25 eV": 21, "1.5 eV": 24, "2 eV": 16, "3 eV": 9.9, "5 eV": 7.0}, "plasmonic_quality_−ε1/ε2_at_633_nm": 0.08, "colour_CIELAB": {"L*": 74, "a*": 3, "b*": 10, "C*": 11}, "sunlight_absorbed_by_an_opaque_piece_percent": 48, "daylight_through_a_10_nm_film_percent": 35, "width_of_hyperbolic_range_eV": 0.0, "absorption_of_a_small_sphere_in_water_um2_per_um3": {"400 to 700 nm": 19, "700 to 1350 nm": 6.4}, "mean_interband_ε2_from_800_to_2500_nm": 31}, "ground_state": {"method": "r²SCAN", "program": "dft", "energy_above_hull_meV_per_atom": 34, "magnetic_order": "none"}, "notes_on_the_results": {"notes": ["The mean ε₁ first rises through zero at 1.17 eV, but with an ε₂ of 23 that is too damped to count as a plasmon. The lowest zero that is sharp, or has little loss, is the plasmon at 18.26 eV.", "The mean ε₂ of the transitions between bands is already over 1 at 0.3 eV, the lowest energy that is looked at, so no onset is given. A clear window, in which it stays under 1 just above the plasmon, is looked for only where the plasmon lies under 5 eV.", "At 633 nm, by axis, ε is −3.1 + 16i across c and 2.4 + 17i along c. Depending on the polarisation, it reflects 54% across c and 48% along c, a contrast of 6 points.", "The absorption of a small sphere of it in water has no strong, clear peak between 0.5 and 5 eV, but rises to 47 μm² per μm³ by 5 eV. The sphere's plasmon needs ε₁ near −3.5 and a small ε₂.", "From 1.53 eV to 2.06 eV, ε₁ is negative for one polarisation and positive for another, and that is the widest of several such stretches. But to count as hyperbolic it has to be larger in size than ε₂ in both, and no such range is 0.05 eV wide. Within that stretch it comes nearest at 1.93 eV, where ε is −3.0 + 17i across c and 3.0 + 16i along c."]}, "run_times": {"this_property": ["r²SCAN single point with independent-particle optics (24 atoms, 6×6×6 k-mesh, 210 bands, k·p interpolation between the k-points): 2.0 min on 4 vCPUs (Intel Xeon)."]}}